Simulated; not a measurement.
{"formula": "Ti6Mn5Si", "space_group": "Pmmn", "property": "magnetic moments under pressure", "method": {"name": "r²SCAN, from cells of slightly less and more volume with the shape and atoms relaxed, at 0 K", "program": "dft", "known_error": "In our tests of r²SCAN on three strongly magnetic metals, the net moment's fall with pressure was within 12% of the measured one in two of them, but three times too small in YFe₂, and in 29 crystals whose d ln m/d ln V was 1 or more, another meta-GGA found no magnetic order in half, and typically differed by a factor of two in the rest."}, "notes": ["The remaining notes are on the crystal's structure and ground state.", "r²SCAN can give a metal moments that are too large, or that the real one lacks, and can choose the wrong order."], "structure": {"origin_choice": 2, "cell": {"a": 4.256, "b": 6.036, "c": 12.826}, "sites": [["Ti", "4e", 0.25, 0.0052, 0.0895], ["Ti", "4e", 0.25, 0.0069, 0.4241], ["Ti", "4e", 0.25, 0.5138, 0.7401], ["Mn", "2a", 0.25, 0.25, 0.2523], ["Mn", "2a", 0.25, 0.25, 0.5898], ["Mn", "2a", 0.25, 0.25, 0.9201], ["Mn", "2b", 0.25, 0.75, 0.5822], ["Mn", "2b", 0.25, 0.75, 0.9215], ["Si", "2b", 0.25, 0.75, 0.2598]], "relaxed_in": "r²SCAN", "starting_structure": "a calculated one from the Alexandria database"}, "values": {"log_moment_slope_with_log_volume": 3.68, "hydrostatic_bulk_modulus_GPa": 122}, "ground_state": {"method": "r²SCAN", "program": "dft", "energy_above_hull_meV_per_atom": 48, "magnetic_order": "antiferromagnetic"}, "notes_on_the_results": {"notes": ["With 2% less and more volume (steps of 0.02 in ln V), and the shape and atoms relaxed, in the same magnetic order, the pressure changes by +2.56 and −2.31 GPa, which is a bulk modulus of 122 GPa. Each 1% of volume changes a by 0.36%, b by 0.28% and c by 0.36%.", "The integral of the spin density's size, which is 0.80 μB per atom, changes by −7.42% when squeezed and by +7.29% when stretched, so d ln m/d ln V is 3.68.", "The remaining notes are on the crystal's structure and ground state.", "The crystal's relaxation began in space group Immm with 12 atoms in the primitive cell, and didn't keep that symmetry.", "Against the structure on which the magnetic orders were first compared, the lowest one's relaxation shifts atoms by up to 0.13 Å."]}, "run_times": {"this_property": ["r²SCAN relaxation in a fixed cell, 8 runs (48 atoms, 140 k-points, spin-polarised): from 3.4 min (6 steps) to 9.0 min (5 steps) on 16 vCPUs, summing to 48 min."]}}